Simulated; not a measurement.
{"formula": "SnAs3", "space_group": "Pmm2", "property": "Mössbauer parameters", "of": {"nucleus": "119Sn"}, "method": {"name": "r²SCAN", "program": "dft", "known_error": "In our tests its isomer shifts missed 27 measured ones by 0.12 mm/s on average, and its splittings were typically a quarter off, and too large for tin(II)."}, "notes": ["The parameters are for atoms at rest. Velocities are for the γ ray of 23.87 keV. The splitting has the sign of eQVzz, for the excited level's tabulated quadrupole moment Q of −132 mb (Stone, IAEA, INDC(NDS)-0833, 2021).", "The isomer shift is against CaSnO₃ or SnO₂, from the density at the nucleus by a straight line that is fitted to the measured shifts of 27 sites. How well it ranks similar crystals hasn't been tested.", "Spin–orbit coupling is left out, which can move the gradients at and beside Sn. In our tests it moved some heavy elements' by next to nothing, and Bi's in Bi₂Se₃ by over half."], "structure": {"cell": {"a": 3.878, "b": 5.532, "c": 4.343}, "sites": [["Sn", "1a", 0, 0, 0], ["As", "1b", 0, 0.5, 0.1375], ["As", "1c", 0.5, 0, 0.5709], ["As", "1d", 0.5, 0.5, 0.5084]], "relaxed_in": "r²SCAN", "starting_structure": "a calculated one from the Alexandria database"}, "values": {"sites": {"Sn": {"isomer_shift_mm_per_s": 2.45, "quadrupole_splitting_mm_per_s": -0.53, "Vzz_1e21_V_per_m2": 6.45, "asymmetry": 0.05, "Vzz_axis": "along b"}}}, "ground_state": {"method": "r²SCAN", "program": "dft", "energy_above_hull_meV_per_atom": 78, "magnetic_order": "none"}, "notes_on_the_results": {"notes": ["By Löwdin's projections, Sn's valence shell holds 1.53 s and 2.19 p electrons, of which the p orbital along the axis of Vzz holds 0.70 electrons, and the two across it 0.74 each on average. These counts move charge from anions to cations, so they compare only between sites with like neighbours, and to about 0.03 electron. In our tests an imbalance of under 0.2 electron followed the gradient poorly. In a few test crystals an s electron was worth about +3.6 mm/s of shift, and a p electron −0.4.", "The remaining notes are on the crystal's structure and ground state.", "Another structure of this formula, one built by analogy with a form of SnP₃, in space group R-3m, lies 78 meV per atom below the crystal."]}, "run_times": {"this_property": ["r²SCAN single point with electric field gradients, 2 runs (4 atoms): 26 s (4,200 k-points) and 38 s (10,584 k-points) on 16 vCPUs (Intel Xeon).", "r²SCAN single point (4 atoms, 2,288 k-points): 97 s on 4 vCPUs (Intel Xeon).", "Together these used 24 vCPU-minutes."]}}